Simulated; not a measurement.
{"formula": "HgCd3Cl8", "space_group": "R-3m", "property": "relaxed structure and formation energy", "method": {"name": "r²SCAN+rVV10", "program": "dft", "known_error": "On layered crystals in our tests, it missed measured formation enthalpies by 0.08 eV per atom and volumes by 1.9% on average. Its competing phases and elements may have used any of our builds. Put on one zero, their energies agreed within 0.13 meV per atom in nine of ten, but about one magnetic run in fifty ended in another state."}, "notes": ["A learned potential took the relaxation's first steps, and DFT finished it. No distortion of lower symmetry was looked for, except any that an order of spins or orbitals brings, so the crystal may be unstable against one.", "The values with spin–orbit coupling rest on a further run, with no atom moved. All the others leave it out.", "The hull is built from a list of measured and predicted phases of these elements, in the same method. Most of those were relaxed by a learned potential and then loosely by DFT, which in a few left the potential's cell as it was.", "A label such as Cl1 counts that element's sites, in the structure's order.", "The formation energy is relative to solid Hg, hcp Cd and Cl₂ molecules.", "The gap of a halide in r²SCAN+rVV10 is typically 25 to 35% too narrow, by our tests."], "structure": {"cell": {"a": 7.7, "c": 17.432}, "sites": [["Hg", "3a", 0, 0, 0], ["Cd", "9e", 0.5, 0, 0], ["Cl", "6c", 0, 0, 0.2511], ["Cl", "18h", 0.1641, 0.8359, 0.5838]], "relaxed_in": "r²SCAN+rVV10", "before_relaxation": {"source": "a calculated one from the Alexandria database", "space_group": "R-3m", "cell": {"a": 7.852, "c": 18.991}, "sites": [["Hg", "3a", 0, 0, 0], ["Cd", "9e", 0.5, 0, 0], ["Cl", "6c", 0, 0, 0.2578], ["Cl", "18h", 0.1641, 0.8359, 0.5904]]}}, "values": {"formation_energy_eV_per_atom": -1.275, "energy_above_hull_meV_per_atom": 8, "cohesive_energy_eV_per_atom": 2.54, "band_gap_eV": 2.9, "gap_is_direct": true, "least_direct_gap_eV": 2.9, "density_g_per_cm3": 4.57, "volume_Å3_per_atom": 24.86, "magnetic_order": "none", "formation_energy_with_spin_orbit_eV_per_atom": -1.27, "band_gap_with_spin_orbit_eV": 2.86, "least_direct_gap_with_spin_orbit_eV": 2.86, "dimensions_of_bonding": 2, "is_polar": false, "nearest_neighbours_Å": {"Cd–Cl": 2.64, "Hg–Cl": 2.68}, "neighbours": {"Hg": "6 Cl at 2.68 Å [HgCl₆ octahedron, angles 86 to 94°]", "Cd": "6 Cl (4 at 2.64 and 2 at 2.65 Å) [CdCl₆ octahedron, angles 86 to 94°]", "Cl1": "3 Cd at 2.65 Å", "Cl2": "2 Cd at 2.64 Å and 1 Hg at 2.68 Å"}, "shortest_distances_of_other_pairs_Å": {"Hg–Cd": 3.85, "Cd–Cd": 3.85}, "lowest_mixture_of_other_formulas": [{"formula": "CdCl2", "space_group": "R-3m", "share_of_atoms": 0.75, "formation_energy_eV_per_atom": -1.429, "structure_is_from": "the Materials Project"}, {"formula": "HgCl2", "space_group": "Pnma", "share_of_atoms": 0.25, "formation_energy_eV_per_atom": -0.845, "structure_is_from": "the Materials Project"}], "energy_above_that_mixture_meV_per_atom": 8}, "notes_on_the_results": {"notes": ["Through its 6 Cl, Hg shares edges with 6 Cd. Through its 6 Cl, Cd shares edges with 2 Hg and 4 Cd.", "The strongest bonds, judged by their lengths, form layers, and the shortest contact between those is Cl–Cl at 3.65 Å.", "No other structure of this formula was found to lie lower.", "No moments survive from a start with parallel spins.", "The band gap is direct, at Γ."]}, "run_times": {"relaxation_and_ground_state": ["The learned potential PET-MAD, first guess at the structure, which DFT may not use (12 atoms): 15 s on 4 vCPUs (Intel Xeon).", "r²SCAN+rVV10 single point, 2 runs (12 atoms, 3×3×3 k-mesh): 5 s and 12 s (spin-polarised) on 4 vCPUs (Intel Xeon).", "r²SCAN+rVV10 relaxation (12 atoms, 3×3×3 k-mesh, 6 steps): 12 s on 4 vCPUs (AMD EPYC).", "r²SCAN+rVV10 relaxation (12 atoms, 5×5×5 k-mesh, 2 steps): 5 s on 16 vCPUs (Intel Xeon).", "r²SCAN+rVV10 single point with band energies (12 atoms, 50 k-points, bands at 49 k-points): 5 s on 16 vCPUs (Intel Xeon).", "r²SCAN+rVV10 single point with band energies (12 atoms, 50 k-points, bands at 4 k-points): 14 s on 4 vCPUs (Intel Xeon).", "r²SCAN+rVV10+SOC single point with band energies (12 atoms, 3×3×3 k-mesh, bands at 9 k-points): 17 s on 16 vCPUs (Intel Xeon).", "Together these used 11 vCPU-minutes."]}}